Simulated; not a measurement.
{"material": "amorphous In₄₇Hf₂₇Sn₁₉W₇ oxide", "nominal_atomic_percent": {"Hf": 9.52, "In": 16.58, "O": 64.73, "Sn": 6.7, "W": 2.47}, "how_its_cells_were_made": "The learned potential PET-MAD-S 1.6 cooled 6 melts of about 99 atoms (starting temperature 3600 to 4400 K) at 79 to 96 K/ps, with its pressure corrected to DFT's, to 45% of their starting temperature, and then to 300 K in a few ps. VASP, in r²SCAN+rVV10 without spin, then relaxed each glass's atoms and volume at 0 K. Springs kept the hot anions from pairing. So fast a quench leaves more disorder than a real glass has, and the composition may really crystallise or unmix.", "cell": "Number 4 of 6. One cell's values scatter about the glass's.", "atoms_in_the_cell": {"Hf": 9, "In": 16, "O": 63, "Sn": 6, "W": 3}, "structure": {"method": "A learned potential's quench, last relaxed in r²SCAN+rVV10 by our DFT code.", "cubic_cell_side_angstrom": 10.797, "positions_angstrom": {"Hf": [[1.0, 6.08, 8.27], [6.2, 5.46, 7.71], [5.88, 3.97, 1.43], [9.56, 6.87, 1.96], [9.37, 2.91, 8.64], [1.57, 2.51, 7.18], [1.56, 9.13, 1.8], [2.33, 9.83, 4.84], [3.18, 6.48, 2.88]], "In": [[7.55, 1.48, 0.12], [8.22, 1.79, 3.55], [0.44, 4.11, 0.17], [5.09, 2.33, 8.79], [0.5, 1.54, 4.43], [9.9, 4.24, 5.28], [10.3, 10.05, 6.7], [6.74, 5.96, 3.8], [1.72, 0.5, 9.53], [4.06, 8.49, 7.94], [8.95, 9.47, 3.73], [9.89, 9.17, 10.09], [6.0, 2.98, 5.34], [6.46, 7.74, 1.35], [4.99, 0.63, 2.41], [10.52, 1.25, 1.41]], "O": [[2.18, 4.58, 7.25], [9.91, 5.77, 3.77], [9.7, 5.37, 0.65], [3.16, 9.85, 9.33], [1.57, 2.49, 0.86], [8.28, 7.52, 0.16], [2.3, 2.13, 3.36], [1.91, 5.17, 9.94], [4.79, 7.72, 0.13], [3.84, 9.43, 6.17], [10.68, 5.88, 6.51], [5.75, 7.57, 6.83], [9.56, 0.25, 5.02], [5.99, 9.85, 1.44], [7.07, 5.61, 1.68], [10.42, 4.7, 9.01], [0.57, 2.19, 8.93], [5.79, 0.62, 7.17], [8.21, 10.37, 10.23], [3.28, 10.31, 1.29], [8.87, 0.17, 2.27], [1.46, 0.69, 6.12], [4.05, 5.02, 1.22], [10.72, 8.16, 0.92], [5.92, 3.53, 7.3], [2.46, 7.32, 1.18], [7.5, 6.1, 5.73], [3.66, 2.88, 5.77], [4.55, 5.4, 6.05], [3.43, 4.45, 3.66], [8.25, 9.47, 7.42], [1.01, 8.68, 5.95], [10.72, 8.18, 3.27], [1.56, 4.81, 2.05], [4.3, 2.51, 1.69], [10.38, 7.34, 9.02], [2.09, 6.17, 4.76], [5.65, 0.7, 10.04], [4.95, 5.64, 9.11], [6.85, 2.12, 1.94], [9.5, 2.48, 10.78], [5.07, 7.01, 3.09], [0.12, 10.21, 8.59], [6.31, 1.11, 4.35], [4.01, 0.02, 4.12], [1.18, 3.49, 5.25], [5.76, 9.08, 9.02], [7.91, 4.6, 8.71], [2.68, 7.17, 8.63], [10.15, 2.55, 3.04], [7.77, 7.02, 8.12], [10.21, 2.75, 6.84], [7.96, 7.79, 2.9], [6.88, 9.14, 5.14], [6.14, 3.27, 10.41], [7.85, 1.64, 8.63], [0.66, 10.54, 0.41], [8.11, 3.25, 5.02], [5.95, 4.06, 3.58], [9.21, 8.13, 5.54], [2.59, 8.38, 3.49], [1.13, 10.58, 3.3], [3.08, 1.94, 8.47]], "Sn": [[7.02, 10.57, 8.59], [8.9, 6.09, 9.66], [0.21, 7.1, 4.96], [5.43, 10.47, 5.49], [4.65, 9.76, 10.67], [3.5, 6.27, 10.41]], "W": [[2.68, 3.33, 2.17], [7.55, 7.88, 6.49], [3.04, 4.58, 5.55]]}}, "density": {"method": "The volume that VASP's r²SCAN+rVV10 gave after the learned potential's quench.", "known_error": "It was 4% from the measured density (root mean square) in 45 oxide glasses and dense films.", "g_per_cm3": 7.54}, "thermal_conductivity": {"method": "Calculated by the harmonic theory of Allen and Feldman, in r²SCAN+rVV10 without spin, by our plane-wave PAW DFT code. That relaxed the cell's atoms again at its volume, to 0.003 eV/Å, and found its force constants by perturbation theory, at 500 eV and Γ. They were interpolated to 4×4×4 wavevectors, with the long-ranged forces of the Born charges. A mode's diffusivity sums its couplings to the others by the heat flux, and we gave that sum's delta function a Gaussian's standard deviation of 1.1 meV, which is four spacings of the lower half of the modes. The modes have Bose–Einstein statistics, and the structure is frozen at every temperature. Anharmonicity, the long free paths of sound waves, any electrons' heat and a film's interfaces are left out.", "known_error": "It usually reads low, and it failed its check on films. For about 55 bulk oxide glasses at room temperature, it gave a median 0.8 of the measured value, and 0.65 to 1.1 for eight in ten. About a quarter of those were measured as diffusivities, which we multiplied by our own heat capacities. For 19 oxide and nitride films the median was 0.8 too, but that range was 0.5 to 1.6, and it predicted the changes between one laboratory's films no better than assuming none. In–Zn and In–Ga–Zn oxides read 0.45 to 0.75, and no oxide of Hf or Zr could be checked. Other temperatures are nearly unchecked, and the cold values can be much lower still, as Si₃N₄'s was at 100 K.", "at_300_k_w_per_m_k": 0.78, "along_x_y_and_z_at_300_k_w_per_m_k": [0.796, 0.767, 0.778], "by_temperature_w_per_m_k": {"100 K": 0.421, "150 K": 0.559, "200 K": 0.658, "250 K": 0.73, "300 K": 0.78, "400 K": 0.843, "500 K": 0.877, "600 K": 0.898}}, "dielectric_response": {"method": "Perturbation theory in r²SCAN+rVV10 by our DFT code, on a shifted 2×2×2 mesh, with the ions' part from the harmonic modes at Γ. One soft mode can dominate that part in a cell.", "known_error": "These weren't themselves checked against measurements. In 356 oxide cells both constants were a median 2% above those of a method in VASP, whose static constant erred by about 25% against measured oxides. That one was 1.6 to 1.8 times too high for five of nine films with much La or Zr, and only 0.4 to 0.6 of the four highest measured constants, those of Nb₂O₅, SrTa₂O₆, LaLuO₃ and a bismuth borate.", "electronic_dielectric_constant": 4.37, "static_dielectric_constant": 17.6, "mean_born_charges_e": {"Hf": 4.91, "In": 3.41, "O": -2.26, "Sn": 4.14, "W": 6.36}}, "run_times": ["r²SCAN+rVV10 relaxation, perturbation theory with a field and Allen–Feldman sums in our DFT code (97 atoms): 677 s on 16 vCPUs (AMD EPYC)."]}